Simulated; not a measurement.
{"title": "HF breaking the last Zr–N back bond of (*N)ZrF₃, with H₂O as the proton's relay, on β-Si₃N₄(0001) with 6.0 NH₂ and 6.0 NH per nm² (after 2 HF)", "sort": "cleavage of the last back bond", "process": "chemical etching, by neutral molecules or atoms in a vacuum, with no ions, light or solvent", "equation": "(*N)ZrF₃ + HF(g) + H₂O(g) → *NH + H₂O(g) + ZrF₄(g)", "notation": "A star marks an atom that is bound to the rest of the solid, a dot a dangling bond, and (g) one molecule or atom in the gas.", "surface": "β-Si₃N₄(0001) with 6.0 NH₂ and 6.0 NH per nm². Zr took the place of the reacting Si atom. On the reacting Zr atom, F took the place of NH₂. The surface had already been through (*N)₂(*NH)ZrF + HF(g) → (*N)₂ZrF₂···*NH₂. Then came (*N)₂ZrF₂ + HF(g) → (*N)ZrF₃ + *NH. Each earlier step gave the lowest such product that a search found, whatever its barrier. The reacting atom also has a dative bond to *NH₂, which the step's equation leaves out. The reacting atom also has a dative bond to *NH₂, which the step's equation leaves out.", "molecules": ["HF, hydrogen fluoride", "H₂O, water"], "series": [{"series": "A molecule breaks one of a surface atom's bonds (the etchant: HF; the surface: β-Si₃N₄(0001) with 6.0 NH₂ and 6.0 NH per nm²; the site: 1; the bond: to *N (a back bond); the atom's end groups: F₃; the atom's bonds to the solid: 1; the earlier steps: 2 × HF; the reacting element: Zr)", "what_changes": "the proton's relay", "here": "H₂O"}, {"series": "A molecule breaks one of a surface atom's bonds (the etchant: HF; the proton's relay: H₂O; the surface: β-Si₃N₄(0001) with 6.0 NH₂ and 6.0 NH per nm²; the site: 1; the bond: to *N (a back bond); the atom's end groups: F₃; the atom's bonds to the solid: 1; the earlier steps: 2 × HF)", "what_changes": "the reacting element", "here": "Zr"}, {"series": "A molecule breaks one of a surface atom's bonds (the etchant: HF; the proton's relay: H₂O; the surface: β-Si₃N₄(0001) with 6.0 NH₂ and 6.0 NH per nm²; the site: 1; the atom's end groups at first: F; the reacting element: Zr; the kind of bond: one to the solid; the earlier steps' gas: HF)", "what_changes": "the number of earlier steps on that atom", "here": "2, (*N)ZrF₃, bond to *N (a back bond)"}], "method": {"slab": "The slab was cut from the bulk crystal, with five atomic planes. Its lowest layers are held at the bulk's places, and their cut bonds are capped with H. Its top was annealed with the learned potential PET-MAD-S 1.6, and r²SCAN+rVV10 then chose among several forms. For this record DFT relaxed all but the 60 held atoms of the slab's 161 (ZrSi₄₄N₆₈H₄₅F₃), in a periodic cell of 13.16 by 13.16 Å at 120° (1.50 nm²) that is 27.5 Å high. The cell's sides and the held atoms' places were set beforehand, with our DFT code, another plane-wave PAW code.", "dft": "Plane-wave PAW DFT in VASP 6.6.1, with a cutoff of 500 eV, the Γ point alone, Gaussian smearing of 0.01 eV and a dipole correction. Each gas is one molecule in a box, at the same cutoff. The PAW datasets are VASP's F_GW_new, H_GW, N_GW_new, O_GW_new, Si and Zr_sv_GW, whose projectors are applied in real space on slabs. Structures were converged on r²SCAN+rVV10's own forces, to 0.03 eV/Å unless a doubt says otherwise, by our optimiser, in which a learned potential only chooses the next point. Each energy is then a single point from a fresh start, with its total moment held at a whole number. Where a closed shell on a slab had orbitals that polarise easily, or a narrow gap, a start with opposed moments was tried too, and a triplet if that won, if the gap was narrow or, in r²SCAN+rVV10, if one atom had filled and empty levels close together. A molecule with a small gap was tried at other total moments. Other methods began from r²SCAN+rVV10's moments, and on a slab kept an open shell's total. The lowest state is given, and that search can miss a lower one. The values in HSE06-D3(BJ), rev-vdW-DF2 and RPBE are such single points on r²SCAN+rVV10's structures, and not those methods' own minima or saddles. RPBE has no dispersion term, so can put a state that dispersion binds, as it does a large adsorbed molecule, far too high. Short launches in RPBE start each run, seed its spins, and print the charges of r²SCAN+rVV10's orbitals, which they then hold still. Their energies and forces, of which VASP can warn, aren't used. HSE06's exact exchange is on VASP's coarser grid (PRECFOCK = Fast), which by an estimate puts about 1% of such cases off by 0.02 to 0.05 eV, or over 10% of a small value.", "search": "Paths were searched with the potential PET-MAD (PET-MAD-S 1.6, learned from r²SCAN without spin), with D3(BJ) added. From 1 choice of reacting atoms it relaxed 168 poses with the bonds half made, tried to climb from 18 of them to saddles, and drove the bonds from 16 other starts, and found 16 paths, repeats included. 2 of the lowest paths were then tried in DFT. The record gives one that runs downhill from the gas if there is one, and otherwise the lowest, preferring those without side reactions. Each saddle has a negative curvature in DFT, and was followed down on both sides. A lower path, or another reaction altogether, may exist. Any barrier between the gas and the path's start wasn't searched for in DFT. Beside those counts, a second search from 25 new starts, with another learned potential, offered DFT one further path. The lowest product was also sought by a second search, from new starts. Adsorbed forms were then sought again, by 347 relaxations on PET-MAD, this time also keeping those in which a proton passes to a base. Some began on the nearby NH₂ groups, which was only tried for hydrogen halides. DFT relaxed 3 of the new forms, which gave the adsorbed complex.", "clusters": "A value “on a cluster” is the slab's in HSE06-D3(BJ), plus the named method's less HSE06-D3(BJ)'s on H21F4N7OSi4Zr, which is cut from each structure around the reacting atoms, with H on its 11 cut bonds. A gas is its own cluster. Those runs are PySCF's, all-electron and scalar-relativistic (X2C), with density fitting and no counterpoise correction. The functionals are in x2c-TZVPPall with added diffuse functions, and the VV10 and rVV10 terms are evaluated on densities that were converged without them. Whatever the cluster leaves out, such as most of a molecule's binding by dispersion, stays the hybrid's. As a test of the cut, the change from r²SCAN+rVV10 to HSE06-D3(BJ) in the barrier differs by 0.04 eV between cluster and slab, or 4% of that value. In six steps of deposition, ωB97M-V's values on a cluster lay a mean 0.07 eV (6%) from its values on the whole slab in our DFT code, mostly binding more, and 0.19 eV (25%) for one adsorption.", "zero_point_terms": "They are harmonic, from the vibrations of 19 atoms at and around the reacting bonds, with all the others held. DFT's are from central differences of 0.03 Å, which soften the turning of an X–H, so that a free H₂'s or HF's reads up to about 200i cm⁻¹. "}, "known_errors": ["Where 17 saddles from the same search were set against experiments, mostly for small molecules on silicon and metals, r²SCAN+rVV10's energy from the gas was off by 0.38 eV on average (70% of their mean size), and too low in 16. Against seven measured activation energies of eliminations from silanes, halodisilanes and germanes in the gas, r²SCAN+rVV10 with zero-point terms was off by 0.18 eV on average (8%), and missed our mark on the changes between like reactions (0.28 eV off, or about 100% of their mean size). On those molecules ωB97M-V (7%) and CCSD(T) (5%) met our marks. The highest step of one atom's removal didn't predict the measured activation energies of eight whole etches of Si and SiO₂, and missed our mark. Three of those, all by halogens or their atoms, had a stage for which no path to a stable product was found, and the other five were off by 0.8 eV on average (about 80%). These checks, and any counts of repeated searches, are from calculations in our DFT code, another code. The quickest 26 of 28 steps that were searched afresh in both codes had the same sort of outcome, though in one a search found only a part of the path. Their r²SCAN+rVV10 barriers and other energies differed by a mean 0.018 eV (under 2%), and by at most 0.05 eV but for two reaction energies (0.13 and 0.28 eV), whose searches probably found different products. The other 2 weren't compared.", "In a random 44 steps with a whole barrier, a harder search from another seed moved that by a mean 0.04 eV (3%), and lowered no highest saddle by over 0.05 eV, but in two it found only a barrier 0.3 or 0.5 eV (5 or 48%) higher. Of eight with a partial or stray path, it lowered one by 1.05 eV (75% of those barriers' mean). Of 11 with no barrier, it gave a saddle in one. ", "Energies are electronic ones, extrapolated to no smearing, with no zero-point, thermal or entropy terms and no spin–orbit coupling. They hold for this slab and coverage, and the slab's size wasn't varied for this case.", "A lower adsorbed form may still lie nearby. ", "A surface that earlier steps prepared may not be in its lowest form. "], "doubts": ["The crystal's own narrow channels run straight through the slab, to its held back.", "Some of these results are doubtful; see the notes after them."], "reacting_bonds": {"mechanism_searched": "The reacting Zr atom gains F, and the N atom from which it parts gains H. The proton goes by way of H₂O, which takes it and gives up one of its own.", "site_and_mechanism": "by a relay", "bonds_to_form": ["Zr85–F162", "O164–H163", "N94–H165"], "bonds_to_break": ["F162–H163", "O164–H165", "Zr85–N94"], "bonds_free_to_break_or_stay": ["Zr85–N99", "Zr85–N148"]}, "outcome": "Two saddles were found on the path. The step's largest rise is from the path's end to the products apart.", "values": [{"quantity": "barrier", "definition": "The energy of saddle 1 less that of the adsorbed complex. It's the path's largest rise from a minimum to a later saddle. The path itself starts 0.43 eV above the latter, and no barrier between those two was calculated.", "eV": {"r²SCAN+rVV10": 1.05, "HSE06-D3(BJ)": 1.1, "rev-vdW-DF2": 1.02, "RPBE": 1.12, "ωB97M-V on a cluster": 1.15}, "agreement": "The slab's 3 methods with dispersion span 0.08 eV, or 8% of r²SCAN+rVV10's value.", "zero_point_term_to_add_eV": {"r²SCAN+rVV10": 0.01}}, {"quantity": "saddle's energy from the gas", "definition": "The energy of saddle 1 less that of the reactants apart. It's negative where the saddle lies below the gas's level.", "eV": {"r²SCAN+rVV10": -0.58, "HSE06-D3(BJ)": -0.37, "rev-vdW-DF2": -0.45, "RPBE": 0.45, "ωB97M-V on a cluster": -0.31}, "agreement": "The slab's 3 methods with dispersion agree on the sign, and span 0.21 eV, or 36% of r²SCAN+rVV10's value. RPBE, without dispersion, has the opposite sign to r²SCAN+rVV10.", "zero_point_term_to_add_eV": {"r²SCAN+rVV10": 0.15}}, {"quantity": "reverse barrier", "definition": "The energy of saddle 1 less that of the path's end. It's the largest such rise on the way back from the path's end.", "eV": {"r²SCAN+rVV10": 1.74, "HSE06-D3(BJ)": 1.59, "rev-vdW-DF2": 1.54, "RPBE": 1.52, "ωB97M-V on a cluster": 1.81}, "agreement": "The slab's 3 methods with dispersion span 0.20 eV, or 11% of r²SCAN+rVV10's value.", "zero_point_term_to_add_eV": {"r²SCAN+rVV10": -0.09}}, {"quantity": "largest rise", "definition": "Each method's own largest rise from one state to a later one, between the reactants and the products, among the states that it calculated. In r²SCAN+rVV10 it's from the path's end to the products apart.", "eV": {"r²SCAN+rVV10": 2.66, "HSE06-D3(BJ)": 2.47, "rev-vdW-DF2": 2.16, "RPBE": 1.12, "ωB97M-V on a cluster": 2.63}, "agreement": "The slab's 3 methods with dispersion span 0.50 eV, or 19% of r²SCAN+rVV10's value.", "zero_point_term_to_add_eV": {"r²SCAN+rVV10": -0.19}}, {"quantity": "adsorption energy", "definition": "The energy of the adsorbed complex less that of the reactants apart. It's negative where the gas binds, before it reacts. Only places near the reacting sites were searched.", "eV": {"r²SCAN+rVV10": -1.63, "HSE06-D3(BJ)": -1.47, "rev-vdW-DF2": -1.47, "RPBE": -0.67, "ωB97M-V on a cluster": -1.47}, "agreement": "The slab's 3 methods with dispersion agree on the sign, and span 0.16 eV, or 10% of r²SCAN+rVV10's value. RPBE, without dispersion, has the same sign as r²SCAN+rVV10.", "zero_point_term_to_add_eV": {"r²SCAN+rVV10": 0.14}}, {"quantity": "reaction energy", "definition": "The energy of the products apart less that of the reactants apart. It's negative where the step releases energy. The surface after was relaxed from this path's end, and may not be in its lowest form.", "eV": {"r²SCAN+rVV10": 0.33, "HSE06-D3(BJ)": 0.51, "rev-vdW-DF2": 0.17, "RPBE": -0.7, "ωB97M-V on a cluster": 0.51}, "agreement": "The slab's 3 methods with dispersion agree on the sign, and span 0.34 eV, or 103% of r²SCAN+rVV10's value. RPBE, without dispersion, has the opposite sign to r²SCAN+rVV10.", "zero_point_term_to_add_eV": {"r²SCAN+rVV10": 0.05}}, {"quantity": "reaction energy before anything leaves", "definition": "The energy of the path's end less that of the reactants apart.", "eV": {"r²SCAN+rVV10": -2.32, "HSE06-D3(BJ)": -1.96, "rev-vdW-DF2": -1.99, "RPBE": -1.07, "ωB97M-V on a cluster": -2.12}, "agreement": "The slab's 3 methods with dispersion agree on the sign, and span 0.36 eV, or 16% of r²SCAN+rVV10's value. RPBE, without dispersion, has the same sign as r²SCAN+rVV10.", "zero_point_term_to_add_eV": {"r²SCAN+rVV10": 0.25}}, {"quantity": "desorption energy of what leaves", "definition": "The energy of the products apart less that of the path's end. It includes the surface's relaxation afterwards, and no barrier to it was searched for.", "eV": {"r²SCAN+rVV10": 2.66, "HSE06-D3(BJ)": 2.47, "rev-vdW-DF2": 2.16, "RPBE": 0.37, "ωB97M-V on a cluster": 2.63}, "agreement": "The slab's 3 methods with dispersion agree on the sign, and span 0.50 eV, or 19% of r²SCAN+rVV10's value. RPBE, without dispersion, has the same sign as r²SCAN+rVV10.", "zero_point_term_to_add_eV": {"r²SCAN+rVV10": -0.19}}], "rate_constants": {"about": "log₁₀ of rates in s⁻¹ over one saddle at one site, by harmonic transition-state theory. Each takes its method's energies, and r²SCAN+rVV10's quantum vibrations of the atoms that the zero-point terms cover, with those under 50 cm⁻¹ raised to that. The spread is that of the methods with dispersion. It isn't the whole error, since tunnelling, other paths, anharmonic motion and the other atoms' entropy are left out. None is given where a barrier is too low for the theory, or from a molecule that the method binds by under 3kT. They haven't been checked against measurements, and aren't rates of growth or etching.", "tables": [{"of": "From the adsorbed complex over saddle 1. The molecule can desorb instead, so this doesn't rank gases by how readily they react. The products lie above this saddle, so the whole step can be far slower.", "rates": [{"celsius": 25, "log10_per_second": {"r²SCAN+rVV10": -5.5, "HSE06-D3(BJ)": -6.3, "rev-vdW-DF2": -4.9, "RPBE": -6.6, "ωB97M-V on a cluster": -7.2}, "spread_in_decades": 2.3}, {"celsius": 250, "log10_per_second": {"r²SCAN+rVV10": 2.2, "HSE06-D3(BJ)": 1.7, "rev-vdW-DF2": 2.5, "RPBE": 1.5, "ωB97M-V on a cluster": 1.2}, "spread_in_decades": 1.3}, {"celsius": 600, "log10_per_second": {"r²SCAN+rVV10": 6.2, "HSE06-D3(BJ)": 5.9, "rev-vdW-DF2": 6.4, "RPBE": 5.8, "ωB97M-V on a cluster": 5.6}, "spread_in_decades": 0.8}]}, {"of": "Backwards from the path's end over saddle 1. The molecule can desorb instead, so this doesn't rank gases by how readily they react.", "rates": [{"celsius": 25, "log10_per_second": {"r²SCAN+rVV10": -15.0, "HSE06-D3(BJ)": -12.5, "rev-vdW-DF2": -11.7, "RPBE": -11.4, "ωB97M-V on a cluster": -16.1}, "spread_in_decades": 4.4}, {"celsius": 250, "log10_per_second": {"r²SCAN+rVV10": -3.1, "HSE06-D3(BJ)": -1.7, "rev-vdW-DF2": -1.2, "RPBE": -1.0, "ωB97M-V on a cluster": -3.7}, "spread_in_decades": 2.5}, {"celsius": 600, "log10_per_second": {"r²SCAN+rVV10": 3.2, "HSE06-D3(BJ)": 4.1, "rev-vdW-DF2": 4.3, "RPBE": null, "ωB97M-V on a cluster": 2.8}, "spread_in_decades": 1.5}]}]}, "notes": ["A separate search over sites and conformers found no product of this equation alone that lies more than 0.05 eV below this path's."], "states": {"about": "All of these are r²SCAN+rVV10's, unless a key names another method. An atom's number is its place in the cell, and a bonded neighbour is any atom within about 1.3 times the sum of the covalent radii, which at a saddle can be a mere contact. Energies count from the surface before the step, with any arriving gas far away. An imaginary wavenumber is from DFT's curvature along a direction that the optimiser's model gave, so its size is roughly a lower limit. Stiff vibrations are the harmonic ones above 1300 cm⁻¹, of the atoms around the reacting bonds alone. A slab's gap and edges are those of the whole thin slab at its k-points, surface states and underside included, so they aren't the material's own. Where a molecule has no bound empty level, its LUMO is a state of its box. The dipole is the whole cell's, and is positive where its positive end is on top. Bader's charges are from VASP's smooth valence density, in basins that critic2 found, and in tests lay up to 0.23 e from those of our DFT code (about 6% of Si's, and 10% of H's). ", "in_order": [{"state": "the surface before the step", "is": "a minimum", "lengths_Å": {"Zr85–N94": 2.11, "Zr85–N99": 2.46, "Zr85–N148": 2.39}, "stiff_vibrations_per_cm": [1547, 1578, 3230, 3331, 3440, 3507], "bonded_neighbours_Å": {"Zr85": "F158 1.95, F157 1.95, F160 1.98, N94 2.11, N148 2.39, N99 2.46", "N94": "Si91 1.70, Si88 1.71, Zr85 2.11", "N99": "H159 1.03, H132 1.03, Si72 1.78, Zr85 2.46", "N148": "H154 1.02, H151 1.02, Si91 1.78, Zr85 2.39"}, "bader_charges_e": {"Zr85": 2.69, "N94": -2.14, "N99": -1.67, "N148": -1.67}, "gap_eV": {"r²SCAN+rVV10": 3.88, "HSE06-D3(BJ)": 4.67}, "band_edges_from_the_vacuum_eV": {"r²SCAN+rVV10": {"highest_filled": -5.08, "lowest_empty": -1.19}, "HSE06-D3(BJ)": {"highest_filled": -5.69, "lowest_empty": -1.01}}, "dipole_e_Å": 0.07, "angles_deg": {"Zr85–N99–Si72": 158}}, {"state": "the first arriving gas", "is": "a molecule of HF", "lengths_Å": {"F162–H163": 0.92}, "stiff_vibrations_per_cm": [4055], "bonded_neighbours_Å": {"F162": "H163 0.92", "H163": "F162 0.92"}, "bader_charges_e": {"F162": -0.77, "H163": 0.77}, "homo_lumo_gap_eV": {"r²SCAN+rVV10": 9.72, "HSE06-D3(BJ)": 10.73}}, {"state": "the second arriving gas", "is": "a molecule of H₂O", "lengths_Å": {"O164–H165": 0.96}, "stiff_vibrations_per_cm": [1629, 3778, 3882], "bonded_neighbours_Å": {"O164": "H165 0.96, H166 0.96", "H165": "O164 0.96"}, "bader_charges_e": {"O164": -1.25, "H165": 0.62}, "homo_lumo_gap_eV": {"r²SCAN+rVV10": 7.19, "HSE06-D3(BJ)": 7.95}}, {"state": "the adsorbed complex", "is": "a minimum off the path, the lowest that was found with the gas whole, which may lie at another site", "energy_eV": -1.63, "lengths_Å": {"O164–H163": 3.68, "F162–H163": 1.08, "O164–H165": 0.97, "H163–N141": 1.38, "H165–F160": 1.72}, "bonded_neighbours_Å": {"N141": "H142 1.02, H147 1.02, Si90 1.77", "F160": "Zr85 2.00", "F162": "H163 1.08", "H163": "F162 1.08", "O164": "H166 0.97, H165 0.97", "H165": "O164 0.97"}, "bader_charges_e": {"N141": -1.62, "F160": -0.76, "F162": -0.81, "H163": 0.67, "O164": -1.33, "H165": 0.67, "sum over the atoms from the gas": -0.15}, "gap_eV": {"r²SCAN+rVV10": 3.85, "HSE06-D3(BJ)": 4.88}, "dipole_e_Å": -0.28}, {"state": "the path's start", "is": "a minimum", "energy_eV": -1.2, "lengths_Å": {"Zr85–F162": 4.63, "O164–H163": 1.59, "N94–H165": 2.58, "F162–H163": 0.97, "O164–H165": 1.06, "Zr85–N94": 2.24, "Zr85–N99": 2.44, "Zr85–N148": 2.39}, "bonded_neighbours_Å": {"Zr85": "F158 1.95, F160 1.96, F157 2.03, N94 2.24, N148 2.39, N99 2.44, O164 2.37", "N94": "Si91 1.70, Si88 1.70, Zr85 2.24", "N99": "H159 1.03, H132 1.04, Si72 1.75, Zr85 2.44", "N148": "H154 1.01, H151 1.02, Si91 1.76, Zr85 2.39", "F162": "H163 0.97", "H163": "F162 0.97", "O164": "H166 0.98, H165 1.06, Zr85 2.37", "H165": "O164 1.06"}, "bader_charges_e": {"Zr85": 2.7, "N94": -2.17, "N99": -1.69, "N148": -1.63, "F162": -0.82, "H163": 0.77, "O164": -1.34, "H165": 0.63, "sum over the atoms from the gas": -0.09}, "gap_eV": {"r²SCAN+rVV10": 4.22, "HSE06-D3(BJ)": 4.98}, "dipole_e_Å": -0.38, "other_bonds_since_the_reactants": "Zr85–O164 formed"}, {"state": "saddle 1", "is": "a saddle", "energy_eV": -0.58, "lengths_Å": {"Zr85–F162": 4.16, "O164–H163": 1.59, "N94–H165": 1.55, "F162–H163": 0.96, "O164–H165": 1.06, "Zr85–N94": 2.56, "Zr85–N99": 2.35, "Zr85–N148": 2.32}, "angles_deg": {"H163–F162–Zr85": 26, "N94–Zr85–F162": 68, "N99–Zr85–F162": 107, "N148–Zr85–F162": 120, "F162–H163–O164": 165, "H165–O164–H163": 107, "O164–H165–N94": 155, "Zr85–N94–H165": 63}, "bonded_neighbours_Å": {"Zr85": "F158 1.94, F157 1.95, F160 1.98, O164 2.31, N148 2.32, N99 2.35, N94 2.56", "N94": "Si91 1.69, Si88 1.72, Zr85 2.56", "N99": "H159 1.03, H132 1.05, Si72 1.76, Zr85 2.35", "N148": "H151 1.02, H154 1.02, Si91 1.76, Zr85 2.32", "F162": "H163 0.96", "H163": "F162 0.96", "O164": "H166 0.99, H165 1.06, Zr85 2.31", "H165": "O164 1.06"}, "bader_charges_e": {"Zr85": 2.71, "N94": -2.17, "N99": -1.73, "N148": -1.68, "F162": -0.82, "H163": 0.77, "O164": -1.36, "H165": 0.63}, "gap_eV": {"r²SCAN+rVV10": 4.04, "HSE06-D3(BJ)": 4.99}, "dipole_e_Å": -0.43}, {"state": "intermediate 1", "is": "a minimum", "energy_eV": -2.01, "lengths_Å": {"Zr85–F162": 3.82, "O164–H163": 1.38, "N94–H165": 1.02, "F162–H163": 1.03, "O164–H165": 2.81, "Zr85–N94": 3.67, "Zr85–N99": 2.38, "Zr85–N148": 2.56}, "bonded_neighbours_Å": {"N94": "H165 1.02, Si91 1.72, Si88 1.74", "N99": "H132 1.02, H159 1.03, Si72 1.75, Zr85 2.38", "N148": "H154 1.02, H151 1.02, Si91 1.75, Zr85 2.56", "F162": "H163 1.03", "H163": "F162 1.03", "O164": "H166 0.97, Zr85 2.12", "H165": "N94 1.02"}, "bader_charges_e": {"Zr85": 2.73, "N94": -1.99, "N99": -1.69, "N148": -1.68, "F162": -0.82, "H163": 0.74, "O164": -1.3, "H165": 0.46}, "gap_eV": {"r²SCAN+rVV10": 4.43, "HSE06-D3(BJ)": 5.01}, "dipole_e_Å": -0.57}, {"state": "saddle 2", "is": "a saddle", "energy_eV": -1.73, "lengths_Å": {"Zr85–F162": 2.83, "O164–H163": 1.04, "N94–H165": 1.04, "F162–H163": 1.36, "O164–H165": 3.54, "Zr85–N94": 3.82, "Zr85–N99": 2.39, "Zr85–N148": 2.63}, "angles_deg": {"H163–F162–Zr85": 63, "N94–Zr85–F162": 42, "N99–Zr85–F162": 69, "N148–Zr85–F162": 81, "F162–H163–O164": 152, "H165–O164–H163": 34, "O164–H165–N94": 154, "Zr85–N94–H165": 42}, "bonded_neighbours_Å": {"N94": "H165 1.04, Si91 1.69, Si88 1.71", "N99": "H159 1.02, H132 1.03, Si72 1.77, Zr85 2.39", "N148": "H154 1.01, H151 1.02, Si91 1.75, Zr85 2.63", "F162": "none", "H163": "O164 1.04", "O164": "H166 0.98, H163 1.04, Zr85 2.26", "H165": "N94 1.04"}, "bader_charges_e": {"Zr85": 2.74, "N94": -2.07, "N99": -1.69, "N148": -1.67, "F162": -0.81, "H163": 0.7, "O164": -1.37, "H165": 0.54}, "gap_eV": {"r²SCAN+rVV10": 4.33, "HSE06-D3(BJ)": 5.01}, "dipole_e_Å": -0.57, "other_bonds_since_the_reactants": "Zr85–N140 formed"}, {"state": "the path's end", "is": "a minimum", "energy_eV": -2.32, "lengths_Å": {"Zr85–F162": 2.02, "O164–H163": 0.96, "N94–H165": 1.03, "F162–H163": 2.12, "O164–H165": 3.61, "Zr85–N94": 3.85, "Zr85–N99": 2.48, "Zr85–N148": 2.56}, "bonded_neighbours_Å": {"N94": "H165 1.03, Si91 1.72, Si88 1.73", "N99": "H159 1.02, H132 1.03, Si72 1.77, Zr85 2.48", "N148": "H154 1.01, H151 1.02, Si91 1.74, Zr85 2.56", "F162": "Zr85 2.02", "H163": "O164 0.96", "O164": "H163 0.96, H166 0.98", "H165": "N94 1.03"}, "bader_charges_e": {"Zr85": 2.75, "N94": -2.02, "N99": -1.69, "N148": -1.67, "F162": -0.77, "H163": 0.65, "O164": -1.35, "H165": 0.5}, "gap_eV": {"r²SCAN+rVV10": 4.33, "HSE06-D3(BJ)": 4.95}, "dipole_e_Å": -0.49, "other_bonds_since_the_reactants": "Zr85–N140 formed"}, {"state": "the surface after the step", "is": "a minimum", "lengths_Å": {"N94–H165": 1.01}, "stiff_vibrations_per_cm": [1523, 1554, 3431, 3507, 3574, 3591, 3610], "bonded_neighbours_Å": {"N94": "H165 1.01, Si91 1.71, Si88 1.72", "N99": "H132 1.01, H159 1.01, Si72 1.70", "N148": "H154 1.01, H151 1.01, Si91 1.72", "H165": "N94 1.01"}, "bader_charges_e": {"N94": -1.99, "N99": -1.71, "N148": -1.67, "H165": 0.44}, "gap_eV": {"r²SCAN+rVV10": 3.72, "HSE06-D3(BJ)": 4.17}, "band_edges_from_the_vacuum_eV": {"r²SCAN+rVV10": {"highest_filled": -4.28, "lowest_empty": -0.55}, "HSE06-D3(BJ)": {"highest_filled": -4.9, "lowest_empty": -0.73}}, "dipole_e_Å": 0.73}, {"state": "the first leaving gas", "is": "a molecule of H₂O", "lengths_Å": {"O164–H163": 0.96}, "stiff_vibrations_per_cm": [1631, 3780, 3884], "bonded_neighbours_Å": {"H163": "O164 0.96", "O164": "H166 0.96, H163 0.96"}, "bader_charges_e": {"H163": 0.61, "O164": -1.23}, "homo_lumo_gap_eV": {"r²SCAN+rVV10": 7.19, "HSE06-D3(BJ)": 7.96}}, {"state": "the second leaving gas", "is": "a molecule of ZrF₄", "lengths_Å": {"Zr85–F162": 1.9}, "bonded_neighbours_Å": {"Zr85": "F160 1.90, F162 1.90, F158 1.90, F157 1.90", "F162": "Zr85 1.90"}, "bader_charges_e": {"Zr85": 2.74, "F162": -0.68}, "homo_lumo_gap_eV": {"r²SCAN+rVV10": 8.59, "HSE06-D3(BJ)": 10.1}}]}, "structures": {"about": "Positions in Å of the reacting groups and the atoms that hold them, with the vacuum along +z. The minima and saddles are r²SCAN+rVV10's. The slab is periodic in its plane, so two bonded atoms may be printed a cell apart."}, "notes_on_the_results": {"doubts": ["The path's start lies 0.43 eV above the adsorbed complex. No path up to it was converged, so a higher saddle may lie there."]}, "run_times": ["search for the lowest product with the learned potential PET-MAD and D3(BJ), 5 runs (159 to 166 atoms): 524 to 976 s each on 16 vCPUs (AMD EPYC).", "relaxations with the learned potential PET-MAD and D3(BJ) (161 atoms): 631 s on 8 vCPUs (AMD EPYC).", "search for the step's paths with the learned potential PET-MAD and D3(BJ) (166 atoms): 11,551 s on 16 vCPUs (AMD EPYC).", "starts for a second search with the learned potential PET-MAD and D3(BJ) (166 atoms): 710 s on 8 vCPUs (AMD EPYC).", "searches for saddles and their ends with a learned potential, and not DFT (166 atoms): 195 s on one shared H100.", "single points on a second search's paths with the learned potential PET-MAD and D3(BJ) (166 atoms): 316 s on 4 vCPUs (AMD EPYC).", "first guesses at the step's saddles with the learned potential PET-MAD and D3(BJ) (163 atoms): 911 s on 16 vCPUs (AMD EPYC).", "relaxations with a learned potential, and not DFT (158 atoms): 37 s on one shared H100.", "checks of the proposed structures with the learned potential PET-MAD and D3(BJ) (163 atoms): 200 s on 8 vCPUs (AMD EPYC).", "search for adsorbed complexes with the learned potential PET-MAD and D3(BJ), 3 runs (166 atoms): 955 to 1,650 s each on 16 vCPUs (AMD EPYC, Intel Xeon).", "single points of a molecule or a capped cluster in HSE06-D3(BJ), ωB97M-V, r²SCAN+rVV10, in a triple-zeta basis, in PySCF, 8 runs (30 to 38 atoms): 220 to 771 s each on 16 vCPUs (AMD EPYC, Intel Xeon).", "single points of a molecule or a capped cluster in HSE06-D3(BJ), ωB97M-V, r²SCAN+rVV10, in a triple-zeta basis, in PySCF, 4 runs (2 to 5 atoms): 10 to 41 s each on 8 vCPUs (AMD EPYC, Intel Xeon)."]}